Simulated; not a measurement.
{"formula": "Ba2HgS5", "space_group": "Pnma", "property": "an insulator's quasiparticle gap, as photoemission measures it", "method": {"name": "a repeat of G₀W₀, starting from the crystal as relaxed in r²SCAN+rVV10", "program": "VASP 6.6.1", "settings": {"start": "r²SCAN"}, "as_run": ["VASP couldn't repeat G₀W₀ from r²SCAN. Its runs for the basis gave no result. GW on this cell needed more memory than we give it."], "the_first_calculation_in_general": "One step of many-body perturbation theory corrects a starting functional's band edges for screened exchange and correlation. Excitons, phonons and spin–orbit coupling, which usually lower absorption edges, are left out. Started from r²SCAN it averaged 0.1 eV above 24 simple solids' measured gaps, and started from HSE06 0.3, scattering by 0.2. From r²SCAN, shallow filled d levels left gaps too narrow, by 1.4 eV in CuCl and 0.5 in ZnO, probably partly because our basis is incomplete. Our DFT code calculates the quasiparticle levels. Our own scripts extrapolate them in plane waves and k-points, interpolate the corrections onto the crystal's denser bands, and for heavy atoms may estimate spin–orbit coupling from its effect in r²SCAN."}, "values": {}, "structure": {"cell": {"a": 12.203, "b": 8.611, "c": 8.334}, "sites": [["Ba", "8d", 0.1878, 0.0067, 0.1431], ["Hg", "4c", 0.4915, 0.25, 0.9845], ["S", "4c", 0.1771, 0.25, 0.4448], ["S", "4c", 0.3056, 0.25, 0.9097], ["S", "4c", 0.4725, 0.25, 0.4296], ["S", "8d", 0.068, 0.5499, 0.8024]], "relaxed_in": "r²SCAN+rVV10", "starting_structure": "a measured one from the Crystallography Open Database"}, "notes_on_the_results": {"notes": ["VASP couldn't repeat G₀W₀ from r²SCAN. Its runs for the basis gave no result. GW on this cell needed more memory than we give it.", "On its main run's k-points VASP gives 3.40 eV and our DFT code 3.41. VASP's figure is set aside, since the two codes' PAW files differ in so small a basis."]}, "run_times": {"this_calculation": ["VASP, G₀W₀@r²SCAN quasiparticle energies with their ground state, 2 runs (32 atoms, 1 k-point): 43 min (2,100 bands, 100 eV screening cutoff) and 43 min (2,280 bands, 105 eV screening cutoff) on 60 vCPUs.", "VASP, G₀W₀@r²SCAN quasiparticle energies with their ground state, out of memory (32 atoms, 1 k-point, 165 eV screening cutoff): 90 s on 60 vCPUs (Intel Xeon).", "Together these used 87 vCPU-hours."]}}